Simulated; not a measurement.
{"formula": "CoAs3", "space_group": "Im-3", "property": "point defect", "of": {"defect": "Te on As's site"}, "method": {"name": "HSE06 supercell at one k-point, with the atoms held where r²SCAN left them after a search in PBEsol, and corrected for its size", "program": "VASP 6.6.1, with our DFT code for the band gap and the permittivities, our DFT code for the step to the valence-band top, and pydefect 0.10.1 for the correction", "known_error": "Twenty donors' levels were 0.13 eV from measured ones on average, but the eight deeper than 0.1 eV were 0.3 off and the worst 1.2. Any check of this hybrid's levels against measurement, here or in the notes, used r²SCAN's step from the supercell's highest filled level to the valence-band top. None was repeated with the hybrid's own step, which is used here. That step is calculated in our DFT code, and is taken to be the same in VASP."}, "notes": ["Only the nearest neighbours are listed, so longer bonds may be left out.", "HSE06 may make the gap of a non-magnetic compound of Co far too wide, as it does pyrite's by over 1 eV, so levels may lie nearer one edge or both than is given."], "caution": "Some of these results are doubtful; see the notes after them.", "values": {"host_band_gap_eV": 0.61, "stable_charges": [1, 0], "further_charges_may_be_stable": true, "transition_levels": [{"charges": "+1/0", "above_valence_band_eV": null, "below_conduction_band_eV": null}]}, "structure": {"cell": {"a": 8.2}, "sites": [["Co", "8c", 0.25, 0.25, 0.25], ["As", "24g", 0, 0.1507, 0.3417]], "relaxed_in": "r²SCAN", "starting_structure": "a measured one from the Crystallography Open Database"}, "ground_state": {"method": "r²SCAN", "program": "our DFT code", "energy_above_hull_meV_per_atom": 0, "magnetic_order": "none"}, "notes_on_the_results": {"notes": ["Charges from +1 to −1 were calculated, in a supercell of 64 atoms whose images lie 11.6 Å apart. There, at one mean-value k-point, away from Γ, VASP relaxed ten defect structures with PBEsol, and then, with r²SCAN, the best at each charge that the defect held. A relaxation stops, often at its first step in the second functional, once it is predicted to gain under 4 meV more in the first or 8 meV in the second, and that gain is counted. One that runs out of steps may have up to 50 meV left. The size correction (after Kumagai and Oba) uses a static permittivity of 24, from our DFT code's perturbation theory with r²SCAN. That functional gives this crystal a direct gap of only 0.18 eV, so the permittivity is a rough one, from a coarse k-mesh that avoids the points of high symmetry.", "VASP then ran HSE06 on two of the defect's structures and on the perfect cell, with the atoms held. Those are the states that were stable in r²SCAN or might become so, and the hybrid hasn't tested any other charge. The valence-band top is the perfect cell's highest level, moved by HSE06's own step from its k-point to the true top, and the gap of 0.6 eV is HSE06's by our DFT code. The step from the perfect cell's highest filled level to the valence-band top is 1.09 eV, by two HSE06 runs in our DFT code on r²SCAN's structures: the perfect supercell at its one k-point, and the crystal's own cell on a k-mesh. Having only one k-point shifts that level, usually downwards through the exact exchange, and counting the step from it cancels that error.", "A carrier is widely spread in the hybrid. In so small a cell its exchange with itself and the size correction then make its level too deep, so that isn't settled.", "As the Fermi level rises through the gap, the defect's charge goes from +1 to 0. (+1/0) isn't settled, and came out 0.21 eV above the valence-band top and 0.40 eV below the conduction-band bottom. No negative state was found to be stable in the gap.", "Counting from the valence-band top, the study from r²SCAN's energies, in the same gap, has (+1/0) shallow, about 0.023 eV from the conduction-band bottom by a hydrogen-like model.", "At a charge of +1, it has 2 Co at 2.40 Å and 2 As at 2.60 to 2.75 Å, where As had 2 Co at 2.33 Å and 2 As at 2.47 to 2.60 Å. At a charge of 0, with one unpaired electron and 61% of the atoms' spin on four Co, it has 2 Co at 2.40 Å and 2 As at 2.60 to 2.74 Å, where As had 2 Co at 2.33 Å and 2 As at 2.47 to 2.60 Å.", "At a charge of 0 a carrier has a wide orbital, which in so small a cell gains up to 0.12 eV too much by exchange with itself, so it may be bound that much less.", "At a charge of −1 the extra electrons spread widely from each of the search's usual starting structures that settled in PBEsol, whose conduction band lies too low. So four distorted starting structures were relaxed again at a k-point where that band lies 0.15 eV higher. None gave a settled structure with those electrons localised in the gap. A DX centre isn't ruled out.", "The remaining notes are on the crystal's structure and ground state.", "In r²SCAN, a gap as narrow as this crystal's is often half the real one, or less."]}, "run_times": {"this_property": ["Our DFT code, r²SCAN single point (16 atoms, 32 k-points): 14 s on 4 vCPUs (Intel Xeon Platinum 8175M).", "Our DFT code, HSE06 single point with band energies, 2 runs (16 atoms, 4×4×4 k-mesh): 55 s (bands at 2 k-points) and 2.3 min (bands at 1 k-point) on 16 vCPUs.", "Our DFT code, r²SCAN single point with band energies (16 atoms, 4×4×4 k-mesh, bands at 4 k-points): 8 s on 4 vCPUs (Intel Xeon 6975P-C).", "Our DFT code, r²SCAN DFPT permittivity and Born charges with their ground state (16 atoms, 3×3×3 k-mesh): 26 min on 4 vCPUs (Intel Xeon 6975P-C).", "Our DFT code, r²SCAN DFPT Γ-point phonons with their ground state (16 atoms, 3×3×3 k-mesh): 93 min on 4 vCPUs (Intel Xeon Platinum 8124M).", "pydefect, finite-size charge corrections, 10 runs: 2 to 4 s each on 4 vCPUs (AMD EPYC), summing to 22 s.", "Our DFT code, HSE06 single point of the perfect supercell for the step to the valence-band top (64 atoms, 1 k-point): 50 s on 16 vCPUs (Intel Xeon).", "Our DFT code, HSE06 single point with band edges for the step to the valence-band top (16 atoms, 125 k-points): 1.9 min on 16 vCPUs (Intel Xeon).", "Its runs, timed or not, include those on the perfect crystal, and the semilocal search for the defect's structures."]}}